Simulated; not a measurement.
{"formula": "RbNaAs2O6", "space_group": "C2/c", "property": "refractive index and optical absorption", "method": {"name": "r²SCAN by independent particles, moved to HSE06's gap, without excitons, local fields, phonons or spin–orbit coupling", "program": "dft", "known_error": "In our tests on 54 crystals with direct gaps over 1.2 eV, it missed the refractive index measured below the gap by 3% on average, while Abbe numbers were about a quarter too high, and absorption near the edge was often only half the measured."}, "notes": ["The remaining notes are on the crystal's structure and ground state.", "The gap in r²SCAN is typically 20 to 30% too narrow, by our tests."], "values": {"refractive_index_at_long_wavelengths": 1.63, "electronic_permittivity": 2.67, "refractive_index_at_589_nm": 1.65, "refractive_index_at_589_nm_by_polarisation": {"at 5° from c": 1.62, "along b": 1.65, "nearly perpendicular to the bc plane": 1.68}, "birefringence_at_long_wavelengths": 0.062, "birefringence_at_589_nm": 0.063, "abbe_number": 46, "onset_of_direct_absorption_at_1_per_μm_eV": 5.49, "onset_above_band_gap_eV": 0.51, "onset_of_direct_absorption_at_10_per_μm_eV": 6.17, "direct_absorption_at_589_nm_per_μm": 0, "efficiency_of_an_ideal_solar_cell_0.5_μm_thick_by_direct_absorption_percent": 0.0}, "structure": {"cell": {"a": 11.158, "b": 11.969, "c": 4.887, "beta": 93.06}, "sites": [["Rb", "4e", 0, 0.1144, 0.25], ["Na", "4e", 0, 0.6729, 0.25], ["As", "8f", 0.2139, 0.4167, 0.2431], ["O", "8f", 0.1222, 0.3172, 0.1416], ["O", "8f", 0.1401, 0.0966, 0.7545], ["O", "8f", 0.1681, 0.4556, 0.5743]], "relaxed_in": "r²SCAN", "starting_structure": "a calculated one from the Alexandria database"}, "ground_state": {"method": "r²SCAN", "program": "dft", "energy_above_hull_meV_per_atom": 44, "magnetic_order": "none"}, "notes_on_the_results": {"notes": ["Every transition is moved up by 1.19 eV, which makes the least direct gap 5.01 eV, as in HSE06. The band gap in HSE06 is 4.98 eV, and without phonons nothing is absorbed between the two.", "The transition across r²SCAN's least direct gap, at Γ, is weak: its Kane energy 2|p|²/m is 0.25 eV, as a mean over polarisations. That is summed over the 2 transitions within about 0.03 eV of the lowest. The first transition at that point whose mean Kane energy is 1 eV or more lies 0.81 eV higher.", "Direct absorption that is under 1 per μm, but can still matter in a thick piece, begins at the least direct gap of 5.01 eV.", "Some polarisation reaches 1 per μm at 5.12 eV, and at 5.82 eV all of them do, a spread of 0.70 eV. The first polarisation lies at 26° from a and the last at 30° from a, 56° apart.", "Up to 12 eV, the mean ε₂, smoothed by 0.1 eV, has peaks of 1.8 at 7.5 eV and 2.3 at 9.3 eV.", "The onsets share the error of HSE06's gap. In our tests on crystals other than halides to which it gave 4 to 6 eV, HSE06 missed 14 measured band gaps by 0.4 eV on average, nearly always too narrow, and 28 edges of absorption by as much, either way."]}, "run_times": {"this_property": ["HSE06 single point (20 atoms, 16 k-points): 23 s on 16 vCPUs (Intel Xeon).", "r²SCAN single point with independent-particle optics (20 atoms, 54 k-points, 151 bands, k·p interpolation between the k-points): 2.1 min on 4 vCPUs (Intel Xeon).", "r²SCAN single point with independent-particle optics (20 atoms, 54 k-points, 1 k-point for the optics, 37 empty bands): 43 s on 4 vCPUs (Intel Xeon).", "Together these used 17 vCPU-minutes."]}}